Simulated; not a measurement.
{"formula": "SrTa2S6", "space_group": "C2/m", "property": "band gap", "method": {"name": "HSE06, without phonons or spin–orbit coupling, but for the values that name the coupling", "program": "dft", "known_error": "In our tests on 150 semiconductors to which it gave 1 to 4 eV, HSE06 missed the measured gap by 0.3 eV on average, and was up to about 1 eV too narrow in ionic ones."}, "notes": ["The change that spin–orbit coupling makes to the gap is from HSE06 made self-consistent with it.", "Coordinates of k are in the reciprocal axes of the conventional cell."], "structure": {"cell": {"a": 11.876, "b": 4.669, "c": 9.033, "beta": 114.69}, "sites": [["Sr", "2a", 0, 0, 0], ["Ta", "4i", 0.1775, 0, 0.6224], ["S", "4i", 0.0078, 0, 0.68], ["S", "4i", 0.3066, 0, 0.4485], ["S", "4i", 0.3261, 0, 0.8805]], "relaxed_in": "r²SCAN+rVV10", "starting_structure": "a calculated one from the Alexandria database"}, "values": {"band_gap_eV": 1.98, "gap_type": "indirect", "valence_top_at": "Γ", "conduction_bottom_at": "zone-boundary point k = (1, 0, 0)", "least_direct_gap_eV": 2.18, "least_direct_gap_at": "Γ", "band_gap_with_spin_orbit_eV": 1.98, "least_direct_gap_with_spin_orbit_eV": 2.17}, "ground_state": {"method": "r²SCAN+rVV10", "program": "dft", "energy_above_hull_meV_per_atom": 101, "band_gap_eV": 1.46, "band_gap_with_spin_orbit_eV": 1.46, "magnetic_order": "none"}, "run_times": {"this_property": ["HSE06 single point with band energies (9 atoms, 81 k-points, bands at 10 k-points): 17 s on 16 vCPUs (AMD EPYC).", "HSE06 single point (9 atoms, 24 k-points): 9 s on 16 vCPUs (AMD EPYC).", "HSE06+SOC single point (9 atoms, 24 k-points): 32 s on 16 vCPUs (AMD EPYC).", "Together these used 15 vCPU-minutes."]}}